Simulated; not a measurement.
{"formula": "WCrPt6", "space_group": "P4/mmm", "property": "orbital make-up of the electronic states", "method": {"name": "r²SCAN, with Löwdin's projections of the states", "program": "our DFT code", "known_error": "In our tests on 61 crystals, our DFT code and VASP agreed within 0.05 eV on a centre and 1 point on a share nine times in ten, but another choice of orbitals often changes a share by 10 to 60% of itself, and typically moves a centre by 0.1 eV, or by 0.3 for an early metal's d and 0.7 for a metal's p."}, "notes": ["Our DFT code projects the states on free atoms' orbitals, made orthogonal by Löwdin's method, and our own script averages over energy, so counts and shares are approximate.", "A shell's centre is the mean energy of the middle 80% of its filled states, over all its element's atoms, and its marks are the means around their 10% and 90% points. Its count includes its share of the bonds, so a formally empty shell has one too.", "Energies are from the Fermi level, and states are counted down to −12 eV, or −17 for W 5d and Cr 3d. A shell may have gaps between its marks, so its centre is a mean and needn't be a level. Weight in a distant band can pull a mark far out, and the centre too.", "Densities of states are of both spins, and are converged to about 5%, except beside narrow peaks and in dips. Those at the Fermi level are averaged over about 0.1 eV, so beside a steep edge they take in its tail.", "The rest of the states lies in shells that aren't named, such as most elements' outer s, or in no orbital, as between the atoms. Most metals' empty p shells aren't projected on, so their neighbours' counts and shares take in part of that weight.", "These states are calculated without spin–orbit coupling, which would split Pt 5d and W 5d.", "The remaining notes are on the crystal's structure and ground state.", "r²SCAN puts the magnetic metals Cr, Fe and Co too low in energy beside many of their compounds, so one that has been made can seem unstable, most of all where that element is among its competing phases.", "r²SCAN can give a metal moments that are too large, or that the real one lacks, and can choose the wrong order."], "values": {"filled_shells": {"W 5d": {"electrons_per_atom": 4.7, "centre_eV": -4.13, "lower_mark_eV": -7.1, "upper_mark_eV": -0.8}, "Cr 3d": {"electrons_per_atom": 4.9, "centre_eV": -1.79, "lower_mark_eV": -5.0, "upper_mark_eV": -0.4}, "Pt 5d": {"electrons_per_atom": 8.9, "centre_eV": -3.97, "lower_mark_eV": -6.6, "upper_mark_eV": -1.3}}, "states_at_the_fermi_level_per_eV_per_atom": 0.62, "mean_states_per_eV_per_atom_in_ranges_from_the_fermi_level": {"−1.5 to 0 eV": 0.85, "−0.3 to 0 eV": 0.73, "0 to 0.3 eV": 0.55, "0 to 1.5 eV": 0.79}, "shares_at_the_fermi_level_percent": {"Pt 5d": 60, "W 5d": 19, "Cr 3d": 15, "the rest": 6}, "states_at_the_fermi_level_per_eV_per_atom_of_its_element": {"W 5d": 0.96, "Cr 3d": 0.73, "Pt 5d": 0.49}}, "structure": {"cell": {"a": 3.929, "c": 7.852}, "sites": [["W", "1a", 0, 0, 0], ["Cr", "1b", 0, 0, 0.5], ["Pt", "1c", 0.5, 0.5, 0], ["Pt", "1d", 0.5, 0.5, 0.5], ["Pt", "4i", 0, 0.5, 0.2439]], "relaxed_in": "r²SCAN", "starting_structure": "a calculated one from the Alexandria database"}, "ground_state": {"method": "r²SCAN", "program": "our DFT code", "energy_above_hull_meV_per_atom": 34, "magnetic_order": "ferromagnetic"}, "notes_on_the_results": {"notes": ["Within 1.5 eV of the Fermi level the density of states, per eV and atom and averaged over about 0.1 eV, is highest (1.17) at −0.45 eV. Within 1.5 eV of the Fermi level it is lowest (0.53) at +0.25 eV."]}, "run_times": {"this_property": ["Our DFT code, r²SCAN single point with density of states (8 atoms, 405 k-points, 2,601-point k-mesh for the density of states, spin-polarised): 31 s on 16 vCPUs (AMD EPYC)."]}}